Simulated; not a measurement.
{"material": "amorphous Zr₀.₉Sr₀.₁O₁.₉ on 4H-SiC", "family": "amorphous insulators on GaN and silicon carbide", "design": {"channel": "4H-SiC", "host": "Zr", "guest": "Sr", "share": 0.1, "nitrogen": 0}, "what": "one periodic stack of amorphous Zr₀.₉Sr₀.₁O₁.₉ and 4H-SiC(0001), with two interfaces", "formula": "Sr3Zr29C120H24O73Si120", "method": "Quenched from the melt with the learned potential PET-MAD, and partly relaxed in r²SCAN with the channel's inner planes held. The barriers use this stack's line-up, HSE06 edges for the channel, and dielectric-dependent PBE0 edges for the vibrating glass. The channel is two mirrored halves, whose backs are capped with hydrogen and face each other across a gap.", "check_against_measurements": {"summary": "Barriers for holes were compared with 18 photoemission values from three groups, mostly of simple oxides on GaN. A change of insulator within one group's values was 0.63 eV off, against 1.03 eV for predicting no change, but among the metal oxides alone it was hardly better than predicting no change. Barriers for electrons failed the same check (1.6 eV off, no better than no change), and oxynitrides, the interface's own dipole and the other properties are unchecked.", "properties": {"barrier for holes": {"bar": "missed, with an error in a change of 0.63 eV, where 0.5 was allowed and predicting no change gives 1.03", "least_change_taken_as_resolved": "0.65 eV"}}, "failed": {"barrier for electrons": "an error in a change of 1.63 eV, against a bar of 0.50 and 1.60 for predicting no change"}}, "known_limit": "Against 12 measured cases on GaN and SiC, ten of this method's conduction edges were within about 0.8 eV, as often high as low. MgO's was about 3 eV too low, and that of an oxide of Al and Ti 1.5 eV too high. So a change in the barrier for electrons between insulators was no better than predicting none.", "caveats": ["By our own rule, a cell is partly crystallised if its cations' strongest Bragg peak is over half a perfect crystal's. Glassy ones have 0.15 to 0.4 of it, and some lie between.", "The hybrid's gaps of these glasses can miss those of real films by about 2 eV either way. Silica's is 9.9 eV against a measured 8.9 (Afanas'ev and Stesmans, 2000), and MgO's barriers on GaN are 2.3 eV for holes and 0.1 for electrons, against a measured 1.2 and 2.8 (Supardan and colleagues, 2019)."], "quench_ps": 13.8, "partly_crystallised": false, "strongest_bragg_peak_of_the_cations": 0.361, "barriers_ev": {"electrons": 0.237, "holes": 2.199}, "r2scan_gap_at_one_k_point_ev": 2.665, "largest_force_left_ev_angstrom": 0.146, "structure_from_learned_potential": {"lattice_angstrom": [[9.228, 5.328, 0.0], [-9.228, 5.328, 0.0], [0.0, 0.0, 44.107]], "sites_fractional": [["Si", 0.9952, 0.4971, 0.6211], ["Si", 0.1644, 0.8375, 0.6233], ["Si", 0.9978, 0.0056, 0.6194], ["Si", 0.1677, 0.3347, 0.6195], ["Si", 0.331, 0.6649, 0.6209], ["Si", 0.3302, 0.1658, 0.6212], ["Si", 0.4997, 0.503, 0.6225], ["Si", 0.6635, 0.8329, 0.6206], ["Si", 0.5023, 0.0016, 0.6227], ["Si", 0.6654, 0.3338, 0.6209], ["Si", 0.8365, 0.6721, 0.6232], ["Si", 0.8301, 0.1662, 0.6202], ["C", 0.1634, 0.6673, 0.6087], ["C", 0.3332, 1.0, 0.608], ["C", 0.1664, 0.1685, 0.606], ["C", 0.3338, 0.5009, 0.6065], ["C", 0.4972, 0.8323, 0.6073], ["C", 0.4981, 0.3348, 0.6083], ["C", 0.6676, 0.6675, 0.608], ["C", 0.8288, 0.9997, 0.6063], ["C", 0.6658, 0.1679, 0.6065], ["C", 0.8324, 0.503, 0.6077], ["C", 0.9999, 0.8376, 0.6075], ["C", 0.9988, 0.3327, 0.6068], ["Si", 0.166, 0.6671, 0.5649], ["Si", 0.3332, 0.9997, 0.5649], ["Si", 0.1669, 0.1669, 0.5636], ["Si", 0.3338, 0.5003, 0.564], ["Si", 0.4993, 0.8332, 0.5644], ["Si", 0.4996, 0.3337, 0.5647], ["Si", 0.667, 0.6666, 0.5647], ["Si", 0.8321, 0.9997, 0.5638], ["Si", 0.6662, 0.1666, 0.5641], ["Si", 0.8333, 0.5009, 0.5646], ["Si", 0.0001, 0.8338, 0.5645], ["Si", 0.9996, 0.3332, 0.5639], ["C", 0.1667, 0.5, 0.5501], ["C", 0.3333, 0.8333, 0.5501], ["C", 0.1667, 1.0, 0.5501], ["C", 0.3333, 0.3333, 0.5501], ["C", 0.5, 0.6667, 0.5501], ["C", 0.5, 0.1667, 0.5501], ["C", 0.6667, 0.5, 0.5501], ["C", 0.8333, 0.8333, 0.5501], ["C", 0.6667, 1.0, 0.5501], ["C", 0.8333, 0.3333, 0.5501], ["C", 0.0, 0.6667, 0.5501], ["C", 0.0, 0.1667, 0.5501], ["Si", 0.1667, 0.5, 0.5071], ["Si", 0.3333, 0.8333, 0.5071], ["Si", 0.1667, 1.0, 0.5071], ["Si", 0.3333, 0.3333, 0.5071], ["Si", 0.5, 0.6667, 0.5071], ["Si", 0.5, 0.1667, 0.5071], ["Si", 0.6667, 0.5, 0.5071], ["Si", 0.8333, 0.8333, 0.5071], ["Si", 0.6667, 1.0, 0.5071], ["Si", 0.8333, 0.3333, 0.5071], ["Si", 0.0, 0.6667, 0.5071], ["Si", 0.0, 0.1667, 0.5071], ["C", 0.1667, 0.6667, 0.4928], ["C", 0.3333, 0.0, 0.4928], ["C", 0.1667, 0.1667, 0.4928], ["C", 0.3333, 0.5, 0.4928], ["C", 0.5, 0.8333, 0.4928], ["C", 0.5, 0.3333, 0.4928], ["C", 0.6667, 0.6667, 0.4928], ["C", 0.8333, 0.0, 0.4928], ["C", 0.6667, 0.1667, 0.4928], ["C", 0.8333, 0.5, 0.4928], ["C", 0.0, 0.8333, 0.4928], ["C", 0.0, 0.3333, 0.4928], ["Si", 0.1667, 0.6667, 0.45], ["Si", 0.3333, 0.0, 0.45], ["Si", 0.1667, 0.1667, 0.45], ["Si", 0.3333, 0.5, 0.45], ["Si", 0.5, 0.8333, 0.45], ["Si", 0.5, 0.3333, 0.45], ["Si", 0.6667, 0.6667, 0.45], ["Si", 0.8333, 0.0, 0.45], ["Si", 0.6667, 0.1667, 0.45], ["Si", 0.8333, 0.5, 0.45], ["Si", 0.0, 0.8333, 0.45], ["Si", 0.0, 0.3333, 0.45], ["C", 1.0, 0.5, 0.4359], ["C", 0.1667, 0.8333, 0.4359], ["C", 0.0, 0.0, 0.4359], ["C", 0.1667, 0.3333, 0.4359], ["C", 0.3333, 0.6667, 0.4359], ["C", 0.3333, 0.1667, 0.4359], ["C", 0.5, 0.5, 0.4359], ["C", 0.6667, 0.8333, 0.4359], ["C", 0.5, 1.0, 0.4359], ["C", 0.6667, 0.3333, 0.4359], ["C", 0.8333, 0.6667, 0.4359], ["C", 0.8333, 0.1667, 0.4359], ["Si", 1.0, 0.5, 0.393], ["Si", 0.1667, 0.8333, 0.393], ["Si", 0.0, 0.0, 0.393], ["Si", 0.1667, 0.3333, 0.393], ["Si", 0.3333, 0.6667, 0.393], ["Si", 0.3333, 0.1667, 0.393], ["Si", 0.5, 0.5, 0.393], ["Si", 0.6667, 0.8333, 0.393], ["Si", 0.5, 1.0, 0.393], ["Si", 0.6667, 0.3333, 0.393], ["Si", 0.8333, 0.6667, 0.393], ["Si", 0.8333, 0.1667, 0.393], ["C", 0.1667, 0.6667, 0.3787], ["C", 0.3333, 0.0, 0.3787], ["C", 0.1667, 0.1667, 0.3787], ["C", 0.3333, 0.5, 0.3787], ["C", 0.5, 0.8333, 0.3787], ["C", 0.5, 0.3333, 0.3787], ["C", 0.6667, 0.6667, 0.3787], ["C", 0.8333, 0.0, 0.3787], ["C", 0.6667, 0.1667, 0.3787], ["C", 0.8333, 0.5, 0.3787], ["C", 0.0, 0.8333, 0.3787], ["C", 0.0, 0.3333, 0.3787], ["H", 0.1667, 0.6667, 0.3544], ["H", 0.3333, 0.0, 0.3544], ["H", 0.1667, 0.1667, 0.3544], ["H", 0.3333, 0.5, 0.3544], ["H", 0.5, 0.8333, 0.3544], ["H", 0.5, 0.3333, 0.3544], ["H", 0.6667, 0.6667, 0.3544], ["H", 0.8333, 0.0, 0.3544], ["H", 0.6667, 0.1667, 0.3544], ["H", 0.8333, 0.5, 0.3544], ["H", 0.0, 0.8333, 0.3544], ["H", 0.0, 0.3333, 0.3544], ["Si", 0.003, 0.5078, 0.9989], ["Si", 0.1733, 0.8423, 0.0016], ["Si", 0.0004, 0.0047, 0.0004], ["Si", 0.1719, 0.3408, 0.002], ["Si", 0.3346, 0.6714, 0.0001], ["Si", 0.3359, 0.1703, 0.0], ["Si", 0.4997, 0.5046, 0.999], ["Si", 0.6691, 0.8361, 0.9991], ["Si", 0.5018, 0.0034, 0.9999], ["Si", 0.6702, 0.3363, 0.9973], ["Si", 0.8381, 0.6734, 0.9995], ["Si", 0.8369, 0.1723, 0.9998], ["C", 0.1685, 0.672, 0.0143], ["C", 0.3375, 0.0057, 0.0154], ["C", 0.168, 0.1703, 0.0141], ["C", 0.3363, 0.5058, 0.0152], ["C", 0.5029, 0.8366, 0.0135], ["C", 0.5038, 0.3381, 0.0127], ["C", 0.6694, 0.6697, 0.0133], ["C", 0.8341, 0.0039, 0.0141], ["C", 0.6697, 0.1709, 0.0133], ["C", 0.8347, 0.5042, 0.0129], ["C", 0.0033, 0.8393, 0.0143], ["C", 0.0028, 0.3401, 0.0139], ["Si", 0.1668, 0.6672, 0.0571], ["Si", 0.3342, 0.001, 0.0575], ["Si", 0.1668, 0.167, 0.0571], ["Si", 0.334, 0.5011, 0.0574], ["Si", 0.5007, 0.8339, 0.0567], ["Si", 0.5011, 0.3343, 0.0563], ["Si", 0.667, 0.6669, 0.0566], ["Si", 0.8331, 0.0005, 0.057], ["Si", 0.6671, 0.1676, 0.0565], ["Si", 0.8332, 0.5004, 0.0564], ["Si", 0.0003, 0.8342, 0.0572], ["Si", 0.0002, 0.3348, 0.0569], ["C", 0.1667, 0.5, 0.0712], ["C", 0.3333, 0.8333, 0.0712], ["C", 0.1667, 1.0, 0.0712], ["C", 0.3333, 0.3333, 0.0712], ["C", 0.5, 0.6667, 0.0712], ["C", 0.5, 0.1667, 0.0712], ["C", 0.6667, 0.5, 0.0712], ["C", 0.8333, 0.8333, 0.0712], ["C", 0.6667, 1.0, 0.0712], ["C", 0.8333, 0.3333, 0.0712], ["C", 0.0, 0.6667, 0.0712], ["C", 0.0, 0.1667, 0.0712], ["Si", 0.1667, 0.5, 0.1142], ["Si", 0.3333, 0.8333, 0.1142], ["Si", 0.1667, 1.0, 0.1142], ["Si", 0.3333, 0.3333, 0.1142], ["Si", 0.5, 0.6667, 0.1142], ["Si", 0.5, 0.1667, 0.1142], ["Si", 0.6667, 0.5, 0.1142], ["Si", 0.8333, 0.8333, 0.1142], ["Si", 0.6667, 1.0, 0.1142], ["Si", 0.8333, 0.3333, 0.1142], ["Si", 0.0, 0.6667, 0.1142], ["Si", 0.0, 0.1667, 0.1142], ["C", 0.1667, 0.6667, 0.1285], ["C", 0.3333, 0.0, 0.1285], ["C", 0.1667, 0.1667, 0.1285], ["C", 0.3333, 0.5, 0.1285], ["C", 0.5, 0.8333, 0.1285], ["C", 0.5, 0.3333, 0.1285], ["C", 0.6667, 0.6667, 0.1285], ["C", 0.8333, 0.0, 0.1285], ["C", 0.6667, 0.1667, 0.1285], ["C", 0.8333, 0.5, 0.1285], ["C", 0.0, 0.8333, 0.1285], ["C", 0.0, 0.3333, 0.1285], ["Si", 0.1667, 0.6667, 0.1713], ["Si", 0.3333, 0.0, 0.1713], ["Si", 0.1667, 0.1667, 0.1713], ["Si", 0.3333, 0.5, 0.1713], ["Si", 0.5, 0.8333, 0.1713], ["Si", 0.5, 0.3333, 0.1713], ["Si", 0.6667, 0.6667, 0.1713], ["Si", 0.8333, 0.0, 0.1713], ["Si", 0.6667, 0.1667, 0.1713], ["Si", 0.8333, 0.5, 0.1713], ["Si", 0.0, 0.8333, 0.1713], ["Si", 0.0, 0.3333, 0.1713], ["C", 1.0, 0.5, 0.1854], ["C", 0.1667, 0.8333, 0.1854], ["C", 0.0, 0.0, 0.1854], ["C", 0.1667, 0.3333, 0.1854], ["C", 0.3333, 0.6667, 0.1854], ["C", 0.3333, 0.1667, 0.1854], ["C", 0.5, 0.5, 0.1854], ["C", 0.6667, 0.8333, 0.1854], ["C", 0.5, 1.0, 0.1854], ["C", 0.6667, 0.3333, 0.1854], ["C", 0.8333, 0.6667, 0.1854], ["C", 0.8333, 0.1667, 0.1854], ["Si", 1.0, 0.5, 0.2283], ["Si", 0.1667, 0.8333, 0.2283], ["Si", 0.0, 0.0, 0.2283], ["Si", 0.1667, 0.3333, 0.2283], ["Si", 0.3333, 0.6667, 0.2283], ["Si", 0.3333, 0.1667, 0.2283], ["Si", 0.5, 0.5, 0.2283], ["Si", 0.6667, 0.8333, 0.2283], ["Si", 0.5, 1.0, 0.2283], ["Si", 0.6667, 0.3333, 0.2283], ["Si", 0.8333, 0.6667, 0.2283], ["Si", 0.8333, 0.1667, 0.2283], ["C", 0.1667, 0.6667, 0.2426], ["C", 0.3333, 0.0, 0.2426], ["C", 0.1667, 0.1667, 0.2426], ["C", 0.3333, 0.5, 0.2426], ["C", 0.5, 0.8333, 0.2426], ["C", 0.5, 0.3333, 0.2426], ["C", 0.6667, 0.6667, 0.2426], ["C", 0.8333, 0.0, 0.2426], ["C", 0.6667, 0.1667, 0.2426], ["C", 0.8333, 0.5, 0.2426], ["C", 0.0, 0.8333, 0.2426], ["C", 0.0, 0.3333, 0.2426], ["H", 0.1667, 0.6667, 0.2669], ["H", 0.3333, 0.0, 0.2669], ["H", 0.1667, 0.1667, 0.2669], ["H", 0.3333, 0.5, 0.2669], ["H", 0.5, 0.8333, 0.2669], ["H", 0.5, 0.3333, 0.2669], ["H", 0.6667, 0.6667, 0.2669], ["H", 0.8333, 0.0, 0.2669], ["H", 0.6667, 0.1667, 0.2669], ["H", 0.8333, 0.5, 0.2669], ["H", 0.0, 0.8333, 0.2669], ["H", 0.0, 0.3333, 0.2669], ["O", 0.9991, 0.9761, 0.7082], ["O", 0.0479, 0.5875, 0.8981], ["Zr", 0.9884, 0.2864, 0.7503], ["Zr", 0.503, 0.6599, 0.6903], ["O", 0.436, 0.4835, 0.8443], ["Zr", 0.8488, 0.5819, 0.8698], ["O", 0.1784, 0.3459, 0.9643], ["O", 0.9676, 0.9686, 0.8479], ["O", 0.9032, 0.7321, 0.9062], ["O", 0.4649, 0.5098, 0.9013], ["O", 0.0219, 0.1701, 0.7812], ["O", 0.1581, 0.4721, 0.7654], ["O", 0.6689, 0.4965, 0.7705], ["O", 0.8279, 0.1627, 0.6581], ["Zr", 0.1513, 0.4851, 0.6869], ["O", 0.0048, 0.5256, 0.9616], ["O", 0.6618, 0.835, 0.6585], ["O", 0.311, 0.1596, 0.6581], ["O", 0.8165, 0.144, 0.7149], ["O", 0.9894, 0.008, 0.9623], ["Zr", 0.5254, 0.6792, 0.8713], ["Zr", 0.7176, 0.2846, 0.9177], ["O", 0.5428, 0.1185, 0.9068], ["Zr", 0.9079, 0.9825, 0.8029], ["Zr", 0.8512, 0.0424, 0.8705], ["O", 0.9837, 0.2405, 0.8471], ["O", 0.8354, 0.3786, 0.8715], ["O", 0.2439, 0.7748, 0.799], ["Zr", 0.5317, 0.8793, 0.7993], ["O", 0.873, 0.789, 0.7861], ["Zr", 0.1566, 0.9974, 0.8723], ["O", 0.7029, 0.8503, 0.8947], ["O", 0.8369, 0.6623, 0.7257], ["O", 0.2109, 0.869, 0.9057], ["O", 0.6752, 0.332, 0.6577], ["Zr", 0.6155, 0.5172, 0.8167], ["Zr", 0.8348, 0.4888, 0.7499], ["O", 0.9864, 0.4745, 0.6588], ["O", 0.1437, 0.9795, 0.8018], ["O", 0.3257, 0.6645, 0.9631], ["Zr", 0.1723, 0.1721, 0.6878], ["O", 0.0572, 0.759, 0.8532], ["Zr", 0.0156, 0.1945, 0.9364], ["Zr", 0.0372, 0.4023, 0.8772], ["O", 0.8336, 0.5493, 0.8228], ["O", 0.6785, 0.8175, 0.7147], ["Zr", 0.8265, 0.8414, 0.9321], ["O", 0.5559, 0.6475, 0.7924], ["Zr", 0.3605, 0.1127, 0.814], ["O", 0.4496, 0.7808, 0.8423], ["O", 0.3616, 0.684, 0.8978], ["O", 0.015, 0.6321, 0.7693], ["Zr", 0.7878, 0.2977, 0.6884], ["Zr", 0.2596, 0.7531, 0.8664], ["Zr", 0.0393, 0.696, 0.9349], ["O", 0.683, 0.8335, 0.962], ["Zr", 0.4497, 0.3351, 0.8772], ["O", 0.1729, 0.3378, 0.6573], ["Zr", 0.9954, 0.7827, 0.6962], ["O", 0.6543, 0.3213, 0.7216], ["O", 0.8609, 0.697, 0.9618], ["O", 0.4896, 0.0022, 0.9633], ["O", 0.4006, 0.2824, 0.7827], ["O", 0.3068, 0.1564, 0.9021], ["O", 0.1567, 0.8441, 0.6605], ["O", 0.1589, 0.7769, 0.7197], ["O", 0.6807, 0.3315, 0.9601], ["O", 0.4817, 0.5099, 0.9624], ["O", 0.7267, 0.9167, 0.7748], ["Sr", 0.2184, 0.382, 0.8131], ["O", 0.9629, 0.4448, 0.7155], ["O", 0.7012, 0.646, 0.855], ["O", 0.1648, 0.5508, 0.847], ["O", 0.1201, 0.3055, 0.7117], ["O", 0.1586, 0.369, 0.9089], ["O", 0.5477, 0.3113, 0.8367], ["O", 0.3144, 0.6211, 0.7132], ["O", 0.8693, 0.2009, 0.9043], ["O", 0.1819, 0.8535, 0.9638], ["O", 0.5169, 0.0054, 0.6589], ["O", 0.6568, 0.4186, 0.8972], ["Zr", 0.6942, 0.7208, 0.7562], ["Zr", 0.486, 0.3481, 0.7414], ["O", 0.3232, 0.1893, 0.7176], ["O", 0.5182, 0.5399, 0.7265], ["O", 0.2658, 0.1863, 0.8467], ["O", 0.8406, 0.3204, 0.7708], ["Zr", 0.3381, 0.5251, 0.9349], ["Sr", 0.7533, 0.2601, 0.8223], ["Sr", 0.3717, 0.992, 0.6975], ["O", 0.4999, 0.5201, 0.6597], ["O", 0.8541, 0.1816, 0.9625], ["O", 0.3164, 0.9701, 0.8515], ["O", 0.9865, 0.0297, 0.9058], ["Zr", 0.3609, 0.033, 0.9346], ["O", 0.3302, 0.1594, 0.9633], ["O", 0.8553, 0.6886, 0.6602], ["O", 0.9935, 0.0306, 0.6563], ["Zr", 0.8185, 0.9906, 0.6886], ["Zr", 0.0465, 0.7591, 0.8062], ["Zr", 0.2279, 0.6855, 0.7551], ["O", 0.5196, 0.061, 0.8025], ["O", 0.4412, 0.8212, 0.7585], ["O", 0.3268, 0.6463, 0.6583], ["O", 0.7402, 0.9929, 0.83]]}, "structure_after_r2scan": {"lattice_angstrom": [[9.228, 5.328, 0.0], [-9.228, 5.328, 0.0], [0.0, 0.0, 44.107]], "sites_fractional": [["Si", 0.0029, 0.5025, 0.6214], ["Si", 0.1643, 0.835, 0.624], ["Si", 0.9968, 0.0005, 0.6192], ["Si", 0.1693, 0.3315, 0.6203], ["Si", 0.3379, 0.6706, 0.6231], ["Si", 0.3323, 0.1666, 0.6216], ["Si", 0.5006, 0.5006, 0.6217], ["Si", 0.6662, 0.8339, 0.6206], ["Si", 0.5054, 0.0054, 0.6229], ["Si", 0.6706, 0.3359, 0.6215], ["Si", 0.8341, 0.6676, 0.6214], ["Si", 0.8357, 0.1686, 0.6211], ["C", 0.1698, 0.6705, 0.6087], ["C", 0.3346, 0.9999, 0.609], ["C", 0.1668, 0.1658, 0.6061], ["C", 0.3344, 0.5019, 0.6077], ["C", 0.5009, 0.8366, 0.6078], ["C", 0.5012, 0.3339, 0.6081], ["C", 0.667, 0.667, 0.6074], ["C", 0.8313, 0.001, 0.6064], ["C", 0.6693, 0.1689, 0.6072], ["C", 0.8359, 0.502, 0.6073], ["C", 0.0004, 0.8345, 0.6073], ["C", 0.0025, 0.3347, 0.6074], ["Si", 0.1676, 0.6679, 0.5651], ["Si", 0.3334, 0.9993, 0.5651], ["Si", 0.1668, 0.1664, 0.5638], ["Si", 0.3334, 0.5006, 0.5646], ["Si", 0.4998, 0.8341, 0.5646], ["Si", 0.5002, 0.3333, 0.5647], ["Si", 0.6667, 0.6665, 0.5644], ["Si", 0.8325, 0.0001, 0.5638], ["Si", 0.6669, 0.1666, 0.5644], ["Si", 0.8338, 0.5003, 0.5644], ["Si", 0.0004, 0.8332, 0.5644], ["Si", 0.0002, 0.3335, 0.5643], ["C", 0.1667, 0.5, 0.5501], ["C", 0.3333, 0.8333, 0.5501], ["C", 0.1667, 1.0, 0.5501], ["C", 0.3333, 0.3333, 0.5501], ["C", 0.5, 0.6667, 0.5501], ["C", 0.5, 0.1667, 0.5501], ["C", 0.6667, 0.5, 0.5501], ["C", 0.8333, 0.8333, 0.5501], ["C", 0.6667, 1.0, 0.5501], ["C", 0.8333, 0.3333, 0.5501], ["C", 0.0, 0.6667, 0.5501], ["C", 0.0, 0.1667, 0.5501], ["Si", 0.1667, 0.5, 0.5071], ["Si", 0.3333, 0.8333, 0.5071], ["Si", 0.1667, 1.0, 0.5071], ["Si", 0.3333, 0.3333, 0.5071], ["Si", 0.5, 0.6667, 0.5071], ["Si", 0.5, 0.1667, 0.5071], ["Si", 0.6667, 0.5, 0.5071], ["Si", 0.8333, 0.8333, 0.5071], ["Si", 0.6667, 1.0, 0.5071], ["Si", 0.8333, 0.3333, 0.5071], ["Si", 0.0, 0.6667, 0.5071], ["Si", 0.0, 0.1667, 0.5071], ["C", 0.1667, 0.6667, 0.4928], ["C", 0.3333, 0.0, 0.4928], ["C", 0.1667, 0.1667, 0.4928], ["C", 0.3333, 0.5, 0.4928], ["C", 0.5, 0.8333, 0.4928], ["C", 0.5, 0.3333, 0.4928], ["C", 0.6667, 0.6667, 0.4928], ["C", 0.8333, 0.0, 0.4928], ["C", 0.6667, 0.1667, 0.4928], ["C", 0.8333, 0.5, 0.4928], ["C", 0.0, 0.8333, 0.4928], ["C", 0.0, 0.3333, 0.4928], ["Si", 0.1667, 0.6667, 0.45], ["Si", 0.3333, 0.0, 0.45], ["Si", 0.1667, 0.1667, 0.45], ["Si", 0.3333, 0.5, 0.45], ["Si", 0.5, 0.8333, 0.45], ["Si", 0.5, 0.3333, 0.45], ["Si", 0.6667, 0.6667, 0.45], ["Si", 0.8333, 0.0, 0.45], ["Si", 0.6667, 0.1667, 0.45], ["Si", 0.8333, 0.5, 0.45], ["Si", 0.0, 0.8333, 0.45], ["Si", 0.0, 0.3333, 0.45], ["C", 1.0, 0.5, 0.4359], ["C", 0.1667, 0.8333, 0.4359], ["C", 0.0, 0.0, 0.4359], ["C", 0.1667, 0.3333, 0.4359], ["C", 0.3333, 0.6667, 0.4359], ["C", 0.3333, 0.1667, 0.4359], ["C", 0.5, 0.5, 0.4359], ["C", 0.6667, 0.8333, 0.4359], ["C", 0.5, 1.0, 0.4359], ["C", 0.6667, 0.3333, 0.4359], ["C", 0.8333, 0.6667, 0.4359], ["C", 0.8333, 0.1667, 0.4359], ["Si", 1.0, 0.5, 0.393], ["Si", 0.1667, 0.8333, 0.393], ["Si", 0.0, 0.0, 0.393], ["Si", 0.1667, 0.3333, 0.393], ["Si", 0.3333, 0.6667, 0.393], ["Si", 0.3333, 0.1667, 0.393], ["Si", 0.5, 0.5, 0.393], ["Si", 0.6667, 0.8333, 0.393], ["Si", 0.5, 1.0, 0.393], ["Si", 0.6667, 0.3333, 0.393], ["Si", 0.8333, 0.6667, 0.393], ["Si", 0.8333, 0.1667, 0.393], ["C", 0.1667, 0.6667, 0.3787], ["C", 0.3333, 0.0, 0.3787], ["C", 0.1667, 0.1667, 0.3787], ["C", 0.3333, 0.5, 0.3787], ["C", 0.5, 0.8333, 0.3787], ["C", 0.5, 0.3333, 0.3787], ["C", 0.6667, 0.6667, 0.3787], ["C", 0.8333, 0.0, 0.3787], ["C", 0.6667, 0.1667, 0.3787], ["C", 0.8333, 0.5, 0.3787], ["C", 0.0, 0.8333, 0.3787], ["C", 0.0, 0.3333, 0.3787], ["H", 0.1667, 0.6667, 0.3544], ["H", 0.3333, 0.0, 0.3544], ["H", 0.1667, 0.1667, 0.3544], ["H", 0.3333, 0.5, 0.3544], ["H", 0.5, 0.8333, 0.3544], ["H", 0.5, 0.3333, 0.3544], ["H", 0.6667, 0.6667, 0.3544], ["H", 0.8333, 0.0, 0.3544], ["H", 0.6667, 0.1667, 0.3544], ["H", 0.8333, 0.5, 0.3544], ["H", 0.0, 0.8333, 0.3544], ["H", 0.0, 0.3333, 0.3544], ["Si", 0.999, 0.4997, 0.9998], ["Si", 0.1667, 0.8329, 0.0014], ["Si", 0.9955, 0.9965, 0.0005], ["Si", 0.1655, 0.3313, 0.0019], ["Si", 0.3296, 0.6626, 0.9992], ["Si", 0.3307, 0.1631, 0.9997], ["Si", 0.4952, 0.4978, 0.9986], ["Si", 0.6656, 0.8307, 0.9992], ["Si", 0.4979, 0.9983, 0.9988], ["Si", 0.6665, 0.3299, 0.9973], ["Si", 0.8336, 0.6653, 0.9998], ["Si", 0.8326, 0.1661, 0.0005], ["C", 0.1656, 0.6656, 0.0143], ["C", 0.3329, 0.9987, 0.0147], ["C", 0.1641, 0.1631, 0.0142], ["C", 0.3315, 0.4984, 0.0148], ["C", 0.4984, 0.831, 0.0126], ["C", 0.4996, 0.3319, 0.0122], ["C", 0.6653, 0.6637, 0.0131], ["C", 0.8305, 0.9982, 0.0144], ["C", 0.6651, 0.1648, 0.0133], ["C", 0.8308, 0.4975, 0.0132], ["C", 0.9988, 0.832, 0.0143], ["C", 0.999, 0.3334, 0.0144], ["Si", 0.1666, 0.6663, 0.057], ["Si", 0.3335, 0.9998, 0.0571], ["Si", 0.1662, 0.1657, 0.0571], ["Si", 0.3332, 0.4999, 0.0571], ["Si", 0.4997, 0.8329, 0.0563], ["Si", 0.5003, 0.3332, 0.0561], ["Si", 0.6662, 0.6657, 0.0565], ["Si", 0.8325, 0.9995, 0.057], ["Si", 0.6661, 0.1663, 0.0565], ["Si", 0.8323, 0.4992, 0.0565], ["Si", 0.9997, 0.8332, 0.0572], ["Si", 0.9998, 0.3337, 0.0571], ["C", 0.1667, 0.5, 0.0712], ["C", 0.3333, 0.8333, 0.0712], ["C", 0.1667, 1.0, 0.0712], ["C", 0.3333, 0.3333, 0.0712], ["C", 0.5, 0.6667, 0.0712], ["C", 0.5, 0.1667, 0.0712], ["C", 0.6667, 0.5, 0.0712], ["C", 0.8333, 0.8333, 0.0712], ["C", 0.6667, 1.0, 0.0712], ["C", 0.8333, 0.3333, 0.0712], ["C", 0.0, 0.6667, 0.0712], ["C", 0.0, 0.1667, 0.0712], ["Si", 0.1667, 0.5, 0.1142], ["Si", 0.3333, 0.8333, 0.1142], ["Si", 0.1667, 1.0, 0.1142], ["Si", 0.3333, 0.3333, 0.1142], ["Si", 0.5, 0.6667, 0.1142], ["Si", 0.5, 0.1667, 0.1142], ["Si", 0.6667, 0.5, 0.1142], ["Si", 0.8333, 0.8333, 0.1142], ["Si", 0.6667, 1.0, 0.1142], ["Si", 0.8333, 0.3333, 0.1142], ["Si", 0.0, 0.6667, 0.1142], ["Si", 0.0, 0.1667, 0.1142], ["C", 0.1667, 0.6667, 0.1285], ["C", 0.3333, 0.0, 0.1285], ["C", 0.1667, 0.1667, 0.1285], ["C", 0.3333, 0.5, 0.1285], ["C", 0.5, 0.8333, 0.1285], ["C", 0.5, 0.3333, 0.1285], ["C", 0.6667, 0.6667, 0.1285], ["C", 0.8333, 0.0, 0.1285], ["C", 0.6667, 0.1667, 0.1285], ["C", 0.8333, 0.5, 0.1285], ["C", 0.0, 0.8333, 0.1285], ["C", 0.0, 0.3333, 0.1285], ["Si", 0.1667, 0.6667, 0.1713], ["Si", 0.3333, 0.0, 0.1713], ["Si", 0.1667, 0.1667, 0.1713], ["Si", 0.3333, 0.5, 0.1713], ["Si", 0.5, 0.8333, 0.1713], ["Si", 0.5, 0.3333, 0.1713], ["Si", 0.6667, 0.6667, 0.1713], ["Si", 0.8333, 0.0, 0.1713], ["Si", 0.6667, 0.1667, 0.1713], ["Si", 0.8333, 0.5, 0.1713], ["Si", 0.0, 0.8333, 0.1713], ["Si", 0.0, 0.3333, 0.1713], ["C", 1.0, 0.5, 0.1854], ["C", 0.1667, 0.8333, 0.1854], ["C", 0.0, 0.0, 0.1854], ["C", 0.1667, 0.3333, 0.1854], ["C", 0.3333, 0.6667, 0.1854], ["C", 0.3333, 0.1667, 0.1854], ["C", 0.5, 0.5, 0.1854], ["C", 0.6667, 0.8333, 0.1854], ["C", 0.5, 1.0, 0.1854], ["C", 0.6667, 0.3333, 0.1854], ["C", 0.8333, 0.6667, 0.1854], ["C", 0.8333, 0.1667, 0.1854], ["Si", 1.0, 0.5, 0.2283], ["Si", 0.1667, 0.8333, 0.2283], ["Si", 0.0, 0.0, 0.2283], ["Si", 0.1667, 0.3333, 0.2283], ["Si", 0.3333, 0.6667, 0.2283], ["Si", 0.3333, 0.1667, 0.2283], ["Si", 0.5, 0.5, 0.2283], ["Si", 0.6667, 0.8333, 0.2283], ["Si", 0.5, 1.0, 0.2283], ["Si", 0.6667, 0.3333, 0.2283], ["Si", 0.8333, 0.6667, 0.2283], ["Si", 0.8333, 0.1667, 0.2283], ["C", 0.1667, 0.6667, 0.2426], ["C", 0.3333, 0.0, 0.2426], ["C", 0.1667, 0.1667, 0.2426], ["C", 0.3333, 0.5, 0.2426], ["C", 0.5, 0.8333, 0.2426], ["C", 0.5, 0.3333, 0.2426], ["C", 0.6667, 0.6667, 0.2426], ["C", 0.8333, 0.0, 0.2426], ["C", 0.6667, 0.1667, 0.2426], ["C", 0.8333, 0.5, 0.2426], ["C", 0.0, 0.8333, 0.2426], ["C", 0.0, 0.3333, 0.2426], ["H", 0.1667, 0.6667, 0.2669], ["H", 0.3333, 0.0, 0.2669], ["H", 0.1667, 0.1667, 0.2669], ["H", 0.3333, 0.5, 0.2669], ["H", 0.5, 0.8333, 0.2669], ["H", 0.5, 0.3333, 0.2669], ["H", 0.6667, 0.6667, 0.2669], ["H", 0.8333, 0.0, 0.2669], ["H", 0.6667, 0.1667, 0.2669], ["H", 0.8333, 0.5, 0.2669], ["H", 0.0, 0.8333, 0.2669], ["H", 0.0, 0.3333, 0.2669], ["O", 0.9732, 0.9028, 0.707], ["O", 0.019, 0.5429, 0.8983], ["Zr", 0.9202, 0.1952, 0.7497], ["Zr", 0.4605, 0.6042, 0.6913], ["O", 0.4058, 0.4201, 0.8446], ["Zr", 0.8216, 0.54, 0.8695], ["O", 0.1633, 0.3244, 0.9642], ["O", 0.935, 0.9159, 0.8479], ["O", 0.8906, 0.7039, 0.9046], ["O", 0.4284, 0.4525, 0.9008], ["O", 0.9634, 0.09, 0.7817], ["O", 0.101, 0.3797, 0.7622], ["O", 0.6313, 0.4284, 0.7699], ["O", 0.84, 0.1698, 0.6592], ["Zr", 0.068, 0.3896, 0.6868], ["O", 0.9996, 0.5107, 0.9626], ["O", 0.6647, 0.8344, 0.6579], ["O", 0.3136, 0.16, 0.6583], ["O", 0.7411, 0.0552, 0.7155], ["O", 0.9809, 0.9916, 0.9627], ["Zr", 0.4948, 0.6203, 0.8699], ["Zr", 0.6945, 0.2555, 0.9183], ["O", 0.5042, 0.1167, 0.9041], ["Zr", 0.8483, 0.906, 0.8039], ["Zr", 0.8191, 0.9923, 0.8711], ["O", 0.9486, 0.1891, 0.8475], ["O", 0.8029, 0.3332, 0.8719], ["O", 0.2154, 0.697, 0.7958], ["Zr", 0.4684, 0.803, 0.7955], ["O", 0.8326, 0.7216, 0.7861], ["Zr", 0.1215, 0.9387, 0.8717], ["O", 0.6723, 0.7954, 0.8944], ["O", 0.8022, 0.5959, 0.7248], ["O", 0.1929, 0.8273, 0.9056], ["O", 0.6821, 0.331, 0.6584], ["Zr", 0.58, 0.4537, 0.8162], ["Zr", 0.7904, 0.4159, 0.7471], ["O", 0.0115, 0.5007, 0.6587], ["O", 0.1211, 0.9072, 0.8003], ["O", 0.316, 0.6454, 0.9623], ["Zr", 0.1527, 0.1123, 0.6874], ["O", 0.0322, 0.708, 0.8515], ["Zr", 0.9928, 0.1642, 0.9367], ["Zr", 0.0041, 0.3552, 0.8769], ["O", 0.8044, 0.495, 0.823], ["O", 0.6487, 0.7512, 0.7135], ["Zr", 0.8047, 0.8076, 0.9318], ["O", 0.5103, 0.5707, 0.7906], ["Zr", 0.3266, 0.0509, 0.8139], ["O", 0.4147, 0.7194, 0.8407], ["O", 0.3394, 0.6405, 0.8974], ["O", 0.9724, 0.5528, 0.7685], ["Zr", 0.687, 0.1927, 0.687], ["Zr", 0.233, 0.701, 0.8664], ["Zr", 0.0244, 0.6673, 0.9342], ["O", 0.679, 0.8271, 0.9621], ["Zr", 0.4238, 0.2747, 0.8789], ["O", 0.1677, 0.3174, 0.658], ["Zr", 0.9641, 0.7146, 0.6947], ["O", 0.5935, 0.2442, 0.723], ["O", 0.8526, 0.6795, 0.9618], ["O", 0.486, 0.001, 0.9618], ["O", 0.3601, 0.2254, 0.7852], ["O", 0.2575, 0.1049, 0.9024], ["O", 0.1509, 0.8345, 0.6616], ["O", 0.1163, 0.6881, 0.7184], ["O", 0.6761, 0.3223, 0.96], ["O", 0.4757, 0.5004, 0.9619], ["O", 0.6707, 0.8385, 0.7751], ["Sr", 0.179, 0.3056, 0.8129], ["O", 0.8869, 0.348, 0.7132], ["O", 0.6719, 0.5993, 0.8524], ["O", 0.1342, 0.4984, 0.8468], ["O", 0.0302, 0.1887, 0.7085], ["O", 0.1289, 0.3335, 0.9091], ["O", 0.5185, 0.2506, 0.8376], ["O", 0.2465, 0.5203, 0.7096], ["O", 0.8333, 0.1542, 0.9047], ["O", 0.1677, 0.8342, 0.9635], ["O", 0.5246, 0.0235, 0.6608], ["O", 0.6431, 0.3981, 0.898], ["Zr", 0.6545, 0.6486, 0.7548], ["Zr", 0.438, 0.2819, 0.7429], ["O", 0.2801, 0.1151, 0.7205], ["O", 0.4714, 0.4736, 0.7272], ["O", 0.233, 0.1247, 0.8463], ["O", 0.7893, 0.2477, 0.7708], ["Zr", 0.3179, 0.4944, 0.935], ["Sr", 0.7161, 0.1958, 0.8231], ["Sr", 0.3425, 0.8745, 0.6992], ["O", 0.4963, 0.5036, 0.659], ["O", 0.8462, 0.173, 0.9632], ["O", 0.2903, 0.9155, 0.8516], ["O", 0.9532, 0.9895, 0.9062], ["Zr", 0.3332, 0.0061, 0.9352], ["O", 0.3204, 0.1462, 0.9628], ["O", 0.8389, 0.669, 0.6583], ["O", 0.983, 0.0053, 0.6563], ["Zr", 0.8069, 0.9416, 0.6907], ["Zr", 0.0118, 0.689, 0.8043], ["Zr", 0.1786, 0.5957, 0.7526], ["O", 0.4783, 0.993, 0.7999], ["O", 0.3929, 0.7471, 0.7514], ["O", 0.356, 0.6775, 0.6606], ["O", 0.7026, 0.9341, 0.8314]]}, "definitions": "The barrier for holes is the channel's valence edge less the insulator's, and that for electrons is the insulator's conduction edge less the channel's. By our own rule, the glass's valence edge passes over one filled level for every 20 anions, which in oxides usually puts it 0.2 to 0.7 eV under the highest, and with nitrogen can put it further. Its conduction edge passes over up to as many empty levels that are spread over fewer than ten atoms.", "run_times": ["r²SCAN and HSE06 on the channel's crystal (8 atoms): 8 s on 16 vCPUs (Intel Xeon).", "melt, quench and vibrations of the glass with PET-MAD, 6 runs (99 atoms): 1,407 to 3,397 s each on 4 vCPUs (AMD EPYC).", "r²SCAN relaxation of the glass in the DFT code, 6 runs (99 atoms): 95 to 653 s each on 16 vCPUs (AMD EPYC, Intel Xeon).", "levels of the glass in the DFT code, once with HSE06 and twice with dielectric-dependent PBE0, 6 runs (99 atoms): 239 to 383 s each on 16 vCPUs (AMD EPYC, Intel Xeon).", "melt and quench of the insulator on the channel with PET-MAD, 10 runs (273 atoms): 1,132 to 1,866 s each on 16 vCPUs (AMD EPYC).", "r²SCAN relaxation of the stack in the DFT code, 10 runs (369 atoms): 222 to 398 s each on 16 vCPUs (AMD EPYC, Intel Xeon)."]}